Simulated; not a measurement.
{"step": "SiH2SiH2* → 2 SiH2*", "face": "CoSi(100)", "about": "Part of a network of reactions for the thermal atomic layer deposition of CoSi on itself. The slab was cut from the crystal at rev-vdW-DF2's lattice (a = 4.419 Å), and is 7.5 Å thick, with its lowest 50% of atoms held and Co and Si outermost. In rev-vdW-DF2 it had the lowest surface energy, by only 1 to 3%, of 29 endings of 6 low-index faces that aren't polar, each in its smallest cell, at chemical potentials midway between those of the film's equilibria with its two neighbouring solids. In rev-vdW-DF2's tests of this slab with Cl, CO and an adatom, a finer k-mesh than the energies' moved an energy of adsorption by up to 0.008 eV (0.5%), a wider cell (where the site was the same) by 0.005 eV (0.3%), and more held layers by 0.01 eV (0.7%), where the percentages are of those energies' mean size. The clean slab has no moment in rev-vdW-DF2, but r²SCAN+rVV10 has a magnetic state that is 20 meV an atom lower, which isn't used.", "method": "Plane-wave PAW DFT in our DFT code. rev-vdW-DF2 made the structures and vibrations, from starts that learned potentials proposed, and r²SCAN+rVV10, optB88-vdW and RPBE are single points on those structures. optB88-vdW is close kin to rev-vdW-DF2, so their agreement shows little, and RPBE has no dispersion, so it binds large fragments too weakly. A star marks what is adsorbed. Each fragment is alone in its cell on a clean face, where a film that grows is crowded and rough. Energies are electronic, with no zero-point energy unless they say so. The slab is Co48Si48, with its lowest 48 atoms held, in a cell of 1.17 nm² by 25 Å, with a dipole correction. Its k-mesh is 2×2 shifted for structures and 3×3 for energies, which are extrapolated from a Gaussian smearing of 0.2 eV. Each energy had a search for lower electronic states. rev-vdW-DF2's also tested for a magnet, and the other methods have spin only where it found one. Wavenumbers are with the slab held still, so by the reduced mass the stretch of a bond to one of its atoms is too low, by up to about half where that atom is much the lighter. Reactants and products are each at their lowest found, and apart, from runs that aren't among those timed here. Atoms count as bonded within 1.22 times the sum of their covalent radii plus 0.1 Å, and hollows of different stacking aren't told apart.", "search": "The learned potential PET-MAD began 18 scans and 40 guesses with the bonds half made, and refined the lowest, which it also tried at 24 other places. Another learned potential climbed from 32 copies of the lowest tops. DFT tried 2 of the lowest paths, and a lower one may exist. Moves between sites and conformers are taken to be faster than the step. One calculator jumped between all these structures, which is the likely cause of any warning on its trajectory's energy.", "known_errors": ["Against 15 barriers of small molecules on Ru, Rh, Ir and NiAl, derived from measurements (three are those of functionals that match molecular beams, one of them RPBE), the mean absolute error was 0.41 eV (46% of the mean size) in rev-vdW-DF2, 0.50 (55%) in r²SCAN+rVV10, 0.35 (39%) in optB88-vdW and 0.16 (18%) in RPBE. On average rev-vdW-DF2 put the 7 from the gas 0.56 eV (77%) too low, the 5 splittings on the surface 0.29 eV (31%) too low and the 3 recombinations 0.28 eV (22%) too high. In rev-vdW-DF2, 29 differences between them of over 0.2 eV (0.87 on average) were 58% off, and 86% had the right sign. So rev-vdW-DF2 missed our pass mark (0.2 eV and 25%, with differences under 50% off and 85% right in sign). RPBE met it. Trends between faces are barely tested. No measured case had a halogen, a precursor or a large ligand, or was on Mo or a silicide.", "A random 162 steps were searched again on PET-MAD alone, about three times as hard and from another seed. In rev-vdW-DF2 its top was over 0.1 eV lower (about 14% of a typical barrier) in 24, and that much higher in 11. Only 10 of the lower ones were converged saddles that lead to the products, and those were at most 0.5 eV lower.", "As a test of the program alone, VASP made r²SCAN+rVV10 single points on the same structures for 1099 steps of smaller fragments without spin. Its barriers differed from our DFT code's by a mean 0.004 eV (0.6% of their mean size), and by at most 0.03."], "outcome": "The top is a saddle that was converged on DFT's forces, with a negative curvature along its mode. DFT relaxations from its two sides gave the structures before and after it. Those could stop at 0.05 eV/Å, so either may be a shelf and no true minimum.", "top_above_the_reactants_eV": {"rev-vdW-DF2": 0.64, "r²SCAN+rVV10": 0.77, "optB88-vdW": 0.58, "RPBE": 0.62, "range": "0.19 eV, 29% of their mean size (0.19 eV without RPBE)"}, "reaction_energy_eV": {"rev-vdW-DF2": 0.26, "r²SCAN+rVV10": 0.13, "optB88-vdW": 0.34, "RPBE": 0.32, "range": "0.21 eV, 80% of their mean size (0.21 eV without RPBE)", "signs": "agree"}, "rates": {"about": "By transition-state theory, at kT/h over the highest in free energy of the top and the two sides, with no tunnelling, diffusion or count of equivalent paths. Where two fragments meet, a constant is per site, and is to be multiplied by both coverages. The adsorbate's atoms vibrate harmonically on a rigid slab, with imaginary modes and those under 50 cm⁻¹ raised to that, which understates the entropy of what is loosely bound.", "°C": [200, 300, 400], "forward": {"rev-vdW-DF2_zero_point_change_to_the_top_eV": -0.02, "rev-vdW-DF2_prefactor_over_the_top_at_300_°C_per_s": "1.2e+13", "log10_rate_constant_per_s": {"rev-vdW-DF2": [6.4, 7.6, 8.5], "r²SCAN+rVV10": [5.1, 6.5, 7.5], "optB88-vdW": [7.1, 8.2, 8.9], "RPBE": [6.7, 7.8, 8.7], "range": [2.0, 1.7, 1.4], "range_without_RPBE": [2.0, 1.7, 1.4]}}, "backward": {"rev-vdW-DF2_zero_point_change_to_the_top_eV": 0.0, "rev-vdW-DF2_prefactor_over_the_top_at_300_°C_per_s": "1.0e+13", "log10_rate_constant_per_s": {"rev-vdW-DF2": [9.0, 9.7, 10.2], "r²SCAN+rVV10": [6.2, 7.4, 8.3], "optB88-vdW": [10.5, 10.9, 11.3], "RPBE": [9.8, 10.4, 10.8], "range": [4.3, 3.5, 3.0], "range_without_RPBE": [4.3, 3.5, 3.0]}}}, "in_rev-vdW-DF2": {"apart": {"SiH2SiH2*": "Si to 1 Co and 1 Si; H to 1 Co (×2); Si to 2 Co and 2 Si", "SiH2*": "Si to 2 Co and 1 Si; H to 1 Co"}, "along_the_path": {"before": {"eV_against_the_top_on_the_structures_mesh": -0.35, "parting_Si1–Si4_Å": 2.41, "bonded": "Si to 1 Co and 1 Si; Si to 2 Co and 3 Si; H to 1 Co"}, "top": {"eV_against_the_top_on_the_structures_mesh": 0.0, "parting_Si1–Si4_Å": 3.16, "bonded": "Si to 1 Co and 1 Si; Si to 2 Co and 2 Si; H to 1 Co"}, "after": {"eV_against_the_top_on_the_structures_mesh": -0.02, "parting_Si1–Si4_Å": 3.56, "bonded": "Si to 1 Co and 1 Si; Si to 2 Co and 1 Si; H to 1 Co"}}, "at_the_top": {"bonds_to_the_slab_Å": {"Si1–Co(s)": [2.19], "Si1–Si(s)": [2.42], "Si4–Co(s)": [2.23, 2.29], "Si4–Si(s)": [2.45, 2.87], "H5–Co(s)": [1.61]}, "own_bonds_Å": {"Si1–H2": 1.5, "Si1–H3": 1.51, "Si4–H5": 1.73, "Si4–H6": 1.49}, "bader_charge_e": 0.36, "bader_charges_e": {"Si1": 1.42, "H2": -0.63, "H3": -0.65, "Si4": 1.27, "H5": -0.45, "H6": -0.6}, "work_function_eV": {"clean": 4.79, "with_it": 4.74}, "d_band_centre_of_the_bonded_atoms_when_clean_eV": -1.15, "largest_move_of_a_slab_atom_Å": 0.18, "wavenumbers_cm-1": "33 128 167 186 308 330 376 448 463 489 499 569 909 976 1583 2036 2102 2154", "structure_Å": "Si1 0.00 0.00 1.94; H2 0.17 1.10 2.95; H3 -0.60 -1.17 2.69; Si4 -2.79 -1.33 1.29; H5 -2.08 -2.87 1.63; H6 -3.38 -1.02 2.62; Si(s) -1.36 0.88 0.15; Co(s) 0.88 -0.24 -0.05; Co(s) -2.89 -0.74 -0.85; Si(s) -4.58 -2.33 -0.04; Co(s) -2.28 -3.20 0.07"}}, "doubts": ["Some of these results are doubtful; see the notes after them."], "notes_on_the_results": {"doubts": ["On a rigid slab the saddle has no imaginary mode, so its lowest one is left out of the rates."]}, "run_times": ["a search for a fragment's poses with the learned potential PET-MAD (102 atoms): 280 s on 16 vCPUs (AMD EPYC).", "a search for a step's saddles with the learned potential PET-MAD (102 atoms): 1,590 s on 16 vCPUs (AMD EPYC).", "rev-vdW-DF2 search for a saddle and its ends in our DFT code, with the learned potential PET-MAD choosing the steps (102 atoms): 751 s on 16 vCPUs (AMD EPYC).", "rev-vdW-DF2 relaxation of a slab in our DFT code (96 atoms): 26 s on 16 vCPUs (AMD EPYC).", "rev-vdW-DF2 single point on a slab in our DFT code, with a search for lower electronic states, 3 runs (96 to 102 atoms): 18 to 709 s each on 16 vCPUs (AMD EPYC).", "r²SCAN+rVV10 single point on a slab in our DFT code, with a search for lower electronic states, 2 runs (96 to 102 atoms): 173 to 201 s each on 16 vCPUs (AMD EPYC).", "optB88-vdW single point on a slab in our DFT code, with a search for lower electronic states, 2 runs (96 to 102 atoms): 42 to 71 s each on 16 vCPUs (AMD EPYC).", "RPBE single point on a slab in our DFT code, with a search for lower electronic states, 2 runs (96 to 102 atoms): 36 to 54 s each on 16 vCPUs (AMD EPYC).", "searches for saddles and their ends with a learned potential, and not DFT (102 atoms): 7 s on one shared H100.", "rev-vdW-DF2 force constants of an adsorbate by finite differences in our DFT code (102 atoms): 618 s on 16 vCPUs (AMD EPYC)."]}